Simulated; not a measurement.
{"formula": "BaB2Se6", "space_group": "Cmce", "property": "point defect", "of": {"defect": "S on Se's site", "site": ["Se", "8f", 0, 0.0993, 0.3634]}, "method": {"name": "HSE06 supercell at one k-point, with the atoms held where r²SCAN left them after a search in PBEsol, and corrected for its size", "program": "VASP 6.6.1, with our DFT code for the band gap and the permittivities, and pydefect 0.10.1 for the correction"}, "notes": ["An electron that might trap itself beside it wasn't sought. Only the nearest neighbours are listed, so longer bonds may be left out.", "The remaining notes are on the crystal's structure and ground state.", "The gap in r²SCAN is typically 20 to 30% too narrow, by our tests."], "caution": "Some of these results are doubtful; see the notes after them.", "values": {"host_band_gap_eV": 2.71, "stable_charges": null, "transition_levels": [{"charges": "0/-2", "above_valence_band_eV": null, "below_conduction_band_eV": null}]}, "structure": {"cell": {"a": 11.398, "b": 7.715, "c": 10.515}, "sites": [["Ba", "4a", 0, 0, 0], ["B", "8d", 0.3867, 0, 0], ["Se", "8f", 0, 0.0993, 0.3634], ["Se", "16g", 0.208, 0.1853, 0.5921]], "relaxed_in": "r²SCAN", "starting_structure": "a measured one from the Crystallography Open Database"}, "ground_state": {"method": "r²SCAN", "program": "our DFT code", "energy_above_hull_meV_per_atom": 4, "magnetic_order": "none"}, "notes_on_the_results": {"notes": ["Charges from +2 to −2 were calculated, in a supercell of 54 atoms whose images lie 10.5 Å apart. There, at one mean-value k-point, away from Γ, VASP relaxed 16 defect structures with PBEsol, and then, with r²SCAN, the best at each charge that the defect held. A relaxation stops, often at its first step in the second functional, once it is predicted to gain under 4 meV more in the first or 8 meV in the second, and that gain is counted. One that runs out of steps may have up to 50 meV left. The size correction (after Kumagai and Oba) uses a static permittivity taken as 10.9 to 18.0 by axis. In our DFT code's perturbation theory with r²SCAN a polar vibration is too near zero in frequency to fix the permittivity, and that vibration is taken as real and very soft. Of two sites it is on the one that is lowest at a charge of 0, by 0.20 eV in PBEsol. Its other charges were started only there, and on another site its levels may differ.", "VASP then ran HSE06 on four of the defect's structures and on the perfect cell, with the atoms held. Those are the states that were stable in r²SCAN or might become so, and the hybrid hasn't tested any other charge. The valence-band top is the perfect cell's highest level, moved by r²SCAN's step from its k-point to the true top, and the gap of 2.7 eV is HSE06's by our DFT code.", "The study in r²SCAN has these doubts. At a charge of +1 no opposite charge draws the hole, and the perfect crystal may trap one about as deeply, as it did in about half of our other such cases. So that charge's energy and levels aren't settled. At a charge of −2, but for the move of the conduction-band bottom to HSE06's, electrons are bound hardly more deeply than in the perfect crystal, if at all, and may lie on the host. So that charge isn't counted. Whether a charge more positive than 0 is stable isn't known, since that turns on an energy that this method can't give. Whether a charge more negative than 0 is stable isn't known, since that turns on an energy that this method can't give. The hybrid ran only on its structures, so a level beside a charge of +1 and −2 isn't settled here either.", "As the Fermi level rises through the gap, the defect's charge seems to go from 0 to −2. (0/−2) isn't settled, and came out 2.11 eV above the valence-band top and 0.60 eV below the conduction-band bottom. It takes more than one electron at once (negative U), and there the charge −1 lies 0.14 eV higher. No positive state was found to be stable in the gap (though the crossing (+1/0) lies only 0.09 eV inside the valence band).", "Counting from the valence-band top, the study from r²SCAN's energies, in the same gap, has (+1/0) at 0.04 eV; (0/−2) at 1.98 eV. That study's energy at a charge of +1 isn't plain r²SCAN's, whose self-interaction tends to spread a carrier. The trapped hole's energy is taken from its orbital, as calculated in the same structure without that carrier. Not all of that study's levels are settled.", "At a charge of 0, it has 2 B at 1.91 Å, where Se had 2 B at 2.08 Å. At a charge of −2, it has 2 B at 1.91 Å, where Se had 2 B at 2.08 Å.", "HSE06 often makes so wide a gap too narrow, by a few tenths of an eV or, in the widest, by over 2 eV, so levels may lie further from one edge or both than is given, and one just inside the true gap may be missed."], "on_the_method": {"known_error": "This sort of defect wasn't checked systematically, but donors' levels deeper than 0.1 eV were 0.3 eV from measured ones on average, and anion vacancies' 0.5 eV."}}, "run_times": {"this_property": ["Our DFT code, r²SCAN single point, 2 runs (18 atoms): 11 s (24 k-points) and 25 s (96 k-points) on 4 vCPUs (AMD EPYC).", "Our DFT code, HSE06 single point with band energies (18 atoms, 24 k-points, bands at 3 k-points): 4.5 min on 16 vCPUs (AMD EPYC).", "Our DFT code, r²SCAN single point with band energies (18 atoms, 63 k-points, bands at 4 k-points): 19 s on 4 vCPUs (AMD EPYC).", "Our DFT code, r²SCAN DFPT Γ-point phonons, permittivity and Born charges with their ground state (18 atoms, 32 k-points, further k-points of its own for the field's response): 1.8 min on 16 vCPUs (AMD EPYC).", "Our DFT code, r²SCAN DFPT Γ-point phonons with their ground state (18 atoms, 144 k-points): 2.5 min on 16 vCPUs (AMD EPYC).", "pydefect, finite-size charge corrections, 34 runs: 2 to 4 s each on 4 vCPUs (Intel Xeon), summing to 89 s.", "Its runs, timed or not, include those on the perfect crystal, and the semilocal search for the defect's structures."]}}